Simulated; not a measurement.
{"formula": "C14H8CuN4S2", "space_group": "C2/c", "property": "orbital make-up of the electronic states", "method": {"name": "r²SCAN+rVV10, with Löwdin's projections of the states", "program": "our DFT code", "known_error": "In our tests on 61 crystals, our DFT code and VASP agreed within 0.05 eV on a centre and 1 point on a share nine times in ten, but another choice of orbitals often changes a share by 10 to 60% of itself, and typically moves a centre by 0.1 eV, or by 0.3 for an early metal's d and 0.7 for a metal's p."}, "notes": ["Our DFT code projects the states on free atoms' orbitals, made orthogonal by Löwdin's method, and our own script averages over energy, so counts and shares are approximate.", "A shell's centre is the mean energy of the middle 80% of its filled states, over all its element's atoms, and its marks are the means around their 10% and 90% points. Its count includes its share of the bonds, so a formally empty shell has one too.", "What a shell has below the lowest energy that is counted, as in the 2s bands of N, O and F, is left out, so its count can be short.", "Energies are from the valence-band top, and states are counted down to −12 eV. A shell may have gaps between its marks, so its centre is a mean and needn't be a level. Weight in a distant band can pull a mark far out, and the centre too.", "The shares of the highest filled and the lowest empty state are means over any states that are degenerate with them. Those within 0.3 eV can differ, since a flatter band nearby can outweigh that state.", "The rest of the states lies in shells that aren't named, such as most elements' outer s, or in no orbital, as between the atoms. Most metals' empty p shells aren't projected on, so their neighbours' counts and shares take in part of that weight.", "The remaining notes are on the crystal's structure and ground state.", "Without a U, the gap in r²SCAN+rVV10 of a compound with moments on an open d shell can be several times too narrow.", "r²SCAN+rVV10 can choose the wrong magnetic order, or give one to a crystal that really has none."], "caution": "The crystal's structure or ground state is in some doubt; see the notes after the results.", "values": {"filled_shells": {"Cu 3d": {"electrons_per_atom": 9.2, "centre_eV": -2.8, "lower_mark_eV": -5.3, "upper_mark_eV": -1.2}, "C 2p": {"electrons_per_atom": 2.5, "centre_eV": -5.35, "lower_mark_eV": -9.2, "upper_mark_eV": -2.1}, "N 2p": {"electrons_per_atom": 3.6, "centre_eV": -4.62, "lower_mark_eV": -8.1, "upper_mark_eV": -0.8}, "H 1s": {"electrons_per_atom": 0.7, "centre_eV": -6.43, "lower_mark_eV": -9.8, "upper_mark_eV": -3.8}, "S 3p": {"electrons_per_atom": 4.3, "centre_eV": -2.09, "lower_mark_eV": -5.9, "upper_mark_eV": -0.3}}, "shares_within_0.3_eV_of_the_valence_band_top_percent": {"S 3p": 57, "N 2p": 21, "Cu 3d": 18, "C 2p": 1, "the rest": 3}, "shares_within_0.3_eV_of_the_conduction_band_bottom_percent": {"Cu 3d": 59, "N 2p": 20, "C 2p": 3, "S 3p": 2, "H 1s": 1, "the rest": 14}, "shares_of_the_highest_filled_state_percent": {"S 3p": 54, "Cu 3d": 24, "N 2p": 19, "C 2p": 1, "the rest": 3}, "shares_of_the_lowest_empty_state_percent": {"Cu 3d": 59, "N 2p": 20, "C 2p": 4, "S 3p": 2, "H 1s": 1, "the rest": 14}, "other_spins_edge_below_the_valence_band_top_eV": 0.2, "other_spins_edge_above_the_conduction_band_bottom_eV": 0.7, "top_and_bottom_have_opposite_spins": false}, "structure": {"cell": {"a": 13.814, "b": 10.087, "c": 10.305, "beta": 113.07}, "sites": [["Cu", "4e", 0, 0.1167, 0.25], ["C", "8f", 0.0363, 0.3698, 0.7206], ["C", "8f", 0.0375, 0.388, 0.2186], ["C", "8f", 0.0752, 0.4911, 0.6881], ["C", "8f", 0.1118, 0.0639, 0.6129], ["C", "8f", 0.1393, 0.2648, 0.1318], ["C", "8f", 0.1489, 0.5021, 0.1253], ["C", "8f", 0.1805, 0.38, 0.0974], ["N", "8f", 0.0705, 0.0141, 0.6808], ["N", "8f", 0.0693, 0.2685, 0.1904], ["H", "8f", 0.0653, 0.2771, 0.6966], ["H", "8f", 0.1629, 0.1672, 0.1113], ["H", "8f", 0.1796, 0.4071, 0.5995], ["H", "8f", 0.2382, 0.3726, 0.0506], ["S", "8f", 0.1714, 0.135, 0.524]], "relaxed_in": "r²SCAN+rVV10", "starting_structure": "a measured one from the Crystallography Open Database"}, "ground_state": {"method": "r²SCAN+rVV10", "program": "our DFT code", "energy_above_hull_meV_per_atom": 228, "magnetic_order": "ferromagnetic", "kind_of_order_is_decided_in_this_method": false}, "notes_on_the_results": {"notes": ["The remaining notes are on the crystal's structure and ground state.", "The magnetic order is undecided, since the lowest states are too close to rank with confidence.", "The gap depends on the order: in r²SCAN+rVV10 and on the same k-points, another state, with opposed spins and no net moment, has a gap that is 0.06 eV wider."]}, "run_times": {"this_property": ["Our DFT code, r²SCAN+rVV10 single point with density of states (58 atoms, 48 k-points, 294-point k-mesh for the density of states, spin-polarised): 4.9 min on 16 vCPUs (Intel Xeon)."]}}